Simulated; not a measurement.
{"title": "Electromigration barriers: the Cu vacancy on CuAl2(211)", "crystal": {"formula": "CuAl2", "structure": "θ phase", "space group": "I4/mcm (140)", "r²SCAN conventional cell's edges in Å, and its angles": [6.002, 6.002, 4.799, 90.0, 90.0, 90.0]}, "face": "An ideal cut, bare and relaxed, with no search for a reconstruction or segregation. It has Al outermost. Of this plane's 5 ideal cuts it's the lowest in r²SCAN, at the exact composition. Those cuts are all between whole layers. A face with only part of its top layer wasn't among them, and can be lower.", "method": "Plane-wave PAW DFT, in a periodic slab of 92 atoms, 7.6 Å thick, with its lowest layers held, about 15 Å of vacuum and a dipole correction, at the perfect crystal's lattice at 0 K, with no spin–orbit coupling or zero-point energy. The learned potential PET-MAD proposed the starting structures, and gives none of the values. Structures and vibrations are r²SCAN's, without spin, with 0.25 eV of Gaussian smearing and k-points about 0.20 Å⁻¹ apart. Energies are single points on an interpolated mesh that is twice as fine, extrapolated from 0.15 eV of smearing to none, each with a search for lower electronic and magnetic states at 0.41 Å⁻¹. PBEsol and RPBE take those structures, scaled to their own volumes of the crystal. The smooth cutoff's middle is 450 eV in r²SCAN and 360 eV in the others. The vibrations of form 2, form 3 and form 4 were run separately, in 25 minutes on an H100, and aren't among its listed runs.", "lab_check": "This method missed its lab check. The main method differed from 11 measured barriers of a metal's own adatom, on faces of Al, Cu, Ir, Rh and W, by 22% on average (9 too high), and gave no value for 1 more. Our limit for passing is 20%. Vacancies, formation energies and compounds' faces are unchecked.", "our_tests": "In r²SCAN, on pure metals, larger slabs moved 47 defects' easiest barriers on average by 5% of their mean size (0.29 eV at most, and 8 by over 10%), their formation energies by 10% (0.22 eV, and 22), and 39 activation energies by 4% (0.28 eV, and 7). Denser k-points moved barriers and activation energies by under 1% on average, and δD's prefactor by up to twofold. Compounds' faces weren't tested so. A search can miss a lower form or route. ", "about": "As this defect travels it carries 1 Cu atom the other way. A migration barrier is the highest saddle of the lowest route found on which the defect advances without end, over the lowest form that has the same atoms, which needn't lie on that route. How much it carries depends on its number too, so the activation energy adds its formation energy, with atoms taken from or given to the bulk. That is an effective energy at 300 °C, with the chemical potentials that the bulk's single defects set at the exact composition. δD is its number per area in equilibrium, with its vibrations' entropy, times its diffusion coefficient and an atom's volume, on a terrace with no steps or thermal expansion. Neither δD nor the activation energy is given where it forms for under 0.15 eV in this slab, since a face with so cheap a defect wouldn't stay as it was cut. Rates are from classical harmonic transition-state theory, with the forms in equilibrium with each other, and are poor for barriers under about 0.15 eV. All methods use r²SCAN's vibrations of all the free atoms, in which any mode under 0.7 THz counts as that, but for a saddle's unstable one. Diffusion is that of a walk on the listed hops. A hop with no prefactor of its own takes that of r²SCAN's limiting one, and a form with no vibrations of its own takes the entropy of r²SCAN's lowest. The walk's count of parallel paths can be threefold off. The temperatures stand for a working chip, an accelerated test and the hottest step in making its wiring, at zero pressure. The current's force isn't calculated here. Lengths are in Å, volumes in Å³, charges in e and moments in μB. Bader charges are rough, and are left out where the program found their basins unstable. In r²SCAN the Cu vacancy on (211) rests at 0 K as Al vacancy and Al on Cu's site, which is 0.02 eV lower, and its barrier counts from there.", "search": {"about": "The potential tried hops of near atoms of either element into an empty site, and of two in a chain where one alone fell back. The defect had to stay within about 5 Å across, with at most three further misplaced atoms or empty sites, and no deeper than 1.6 Å. It sought no saddle over 7 eV. r²SCAN screened the likely hops by single points, and refined the lowest routes by climbing-image elastic bands.", "on the potential": {"forms": 18, "elastic bands": 88}, "in r²SCAN": {"single points": 12, "relaxations": 7, "elastic bands": 5}}, "effective formation energy of its lowest form, eV": {"PBEsol": 0.5}, "supercell": [[11.0825, -7.5683, 0.0], [8.4187, 7.5683, 0.0], [0.0, 0.0, 23.0]], "top layers of the clean face, in r²SCAN": {"Al": {}, "Cu": {}}, "forms, with energies over each method's lowest": [{"form": 1, "energy, eV": {"r²SCAN": 0.0, "PBEsol": 0.05, "RPBE": 0.06}, "in r²SCAN": {"parts": [{"part": "Al vacancy", "site's depth under the top": 0.0, "neighbours": {"Al": "1 at 2.41, 1 at 2.60, 1 at 2.80, 1 at 2.84, 1 at 2.87, 1 at 2.90, 1 at 3.17", "Cu": "1 at 2.46"}, "neighbours in the perfect cell": {"Cu": "1 at 2.51, 1 at 2.58", "Al": "1 at 2.67, 1 at 2.76, 1 at 2.85, 1 at 2.90, 1 at 2.93, 1 at 2.99"}}, {"part": "Al on Cu's site", "site's depth under the top": 0.5, "neighbours": {"Cu": "1 at 2.47", "Al": "1 at 2.54, 1 at 2.60, 1 at 2.69, 1 at 2.77, 1 at 2.83, 1 at 2.86"}}], "the parts' distances from each other, from an antisite's lattice site": [2.58], "structure": {"elements, in order": "Al20Cu12Al44Cu15", "positions": [[1.8424, 0.4244, 6.7126], [14.1107, -1.5122, 7.0334], [12.9296, -4.1057, 7.1379], [4.3648, 1.526, 7.4587], [10.4119, -3.6848, 9.0552], [6.7177, 0.4244, 6.7126], [7.9035, 6.0561, 7.0334], [6.7224, 3.4626, 7.1379], [9.2401, 1.526, 7.4587], [15.2872, -3.6848, 9.0552], [11.593, 0.4244, 6.7126], [4.3601, -1.5122, 7.0334], [11.5977, 3.4626, 7.1379], [14.1154, 1.526, 7.4587], [9.08, 3.8835, 9.0552], [16.4683, 0.4244, 6.7126], [9.2354, -1.5122, 7.0334], [8.0543, -4.1057, 7.1379], [10.572, -6.0423, 7.4587], [5.5366, -3.6848, 9.0552], [10.4919, -3.6737, 6.5], [11.6731, -1.9442, 7.6713], [12.8542, -0.2146, 8.8426], [15.3672, -3.6737, 6.5], [16.5484, -1.9442, 7.6713], [17.7295, -0.2146, 8.8426], [9.16, 3.8946, 6.5], [10.3412, 5.6241, 7.6713], [3.1036, -0.2146, 8.8426], [5.6166, -3.6737, 6.5], [6.7978, -1.9442, 7.6713], [7.9789, -0.2146, 8.8426], [12.9666, -5.6211, 9.3487], [10.422, -0.6144, 9.4366], [12.945, -2.5772, 9.7594], [12.8169, -0.2133, 11.3784], [10.4654, -2.1463, 11.5603], [14.1368, -4.6282, 11.6456], [11.7956, -6.6388, 12.1382], [12.1477, -4.4326, 13.7259], [3.2621, 1.3836, 13.8263], [11.5283, -1.263, 13.9479], [14.103, -0.9335, 13.8278], [6.7391, 1.9408, 9.3431], [15.3019, -0.6481, 9.4525], [6.7288, 4.988, 9.7619], [17.7174, -0.2255, 11.3641], [15.3569, -2.1717, 11.6131], [7.9178, 2.9, 11.6317], [5.6036, 0.8279, 12.0941], [5.8849, 2.9867, 13.7175], [8.0671, 1.3149, 13.8055], [16.6444, -1.0183, 13.884], [8.279, 4.3266, 14.1301], [11.6099, 1.9372, 9.3384], [9.0956, 6.9575, 9.4366], [11.6066, 4.9777, 9.7429], [3.0741, -0.2146, 11.368], [9.1249, 5.4352, 11.5862], [12.7985, 2.8946, 11.6027], [10.4293, 0.8851, 12.212], [10.6087, 3.1193, 13.7674], [12.7327, 1.3836, 13.819], [1.9206, -1.0501, 13.8704], [13.1298, 4.2312, 14.088], [16.4916, 1.9177, 9.3326], [5.552, -0.6179, 9.4339], [8.0626, -2.5952, 9.7361], [7.9709, -0.2859, 11.3445], [5.5839, -2.1575, 11.5667], [9.269, -4.6824, 11.588], [15.3182, 0.9177, 12.1679], [7.1008, -4.4694, 13.7522], [9.373, -6.1588, 13.8027], [6.7517, -1.1321, 13.8742], [9.6268, -3.3887, 14.0613], [4.3177, 1.5174, 9.9834], [11.7281, -4.3042, 11.1624], [12.9525, -2.51, 12.3207], [9.1846, 1.5122, 10.0019], [5.5004, 3.233, 11.1764], [6.6885, 4.9951, 12.3402], [7.9602, 6.7957, 13.5334], [14.0722, 1.5017, 9.9872], [10.3682, 3.2365, 11.1689], [11.5619, 4.9941, 12.2856], [4.3667, -0.8487, 13.5172], [10.5413, -6.0476, 9.9669], [6.8383, -4.3378, 11.1513], [8.0312, -2.599, 12.2819], [9.198, -0.8751, 13.5493]]}}}, {"form": 2, "energy, eV": {"r²SCAN": 0.01, "PBEsol": 0.05, "RPBE": 0.06}, "in r²SCAN": {"parts": [{"part": "Al vacancy", "site's depth under the top": 0.3}, {"part": "Al on Cu's site", "site's depth under the top": 0.5}], "the parts' distances from each other, from an antisite's lattice site": [2.52], "its vibrations' entropy over form 1's, in k": 0.4, "its share of these defects at 300 °C": 0.45}}, {"form": 3, "energy, eV": {"r²SCAN": 0.02, "PBEsol": 0.0, "RPBE": 0.0}, "in r²SCAN": {"parts": [{"part": "Cu vacancy", "site's depth under the top": 0.5}], "its vibrations' entropy over form 1's, in k": -0.4, "its share of these defects at 300 °C": 0.16}}, {"form": 4, "energy, eV": {"r²SCAN": 0.06, "PBEsol": 0.1, "RPBE": 0.02}, "in r²SCAN": {"parts": [{"part": "Al vacancy", "site's depth under the top": 0.2}, {"part": "Al on Cu's site", "site's depth under the top": 0.5}], "the parts' distances from each other, from an antisite's lattice site": [2.51], "its vibrations' entropy over form 1's, in k": -1.0, "its share of these defects at 300 °C": 0.04}}, {"form": 5, "energy, eV": {"r²SCAN": 0.2, "PBEsol": 0.25, "RPBE": 0.16}, "in r²SCAN": {"parts": [{"part": "Al vacancy", "site's depth under the top": 0.2}, {"part": "Al on Cu's site", "site's depth under the top": 0.5}], "the parts' distances from each other, from an antisite's lattice site": [2.45], "other atoms far off any site, with that distance": [["Al", 1.1]]}}, {"form": 6, "energy, eV": {"r²SCAN": 0.4, "PBEsol": 0.42, "RPBE": 0.3}, "in r²SCAN": {"parts": [{"part": "Cu vacancy", "site's depth under the top": 0.5}, {"part": "Al on Cu's site", "site's depth under the top": 0.5}, {"part": "Cu on Al's site", "site's depth under the top": 0.2}], "the parts' distances from each other, from an antisite's lattice site": [4.88, 2.45, 2.51]}}], "hops, with energies likewise": [{"hop": 1, "from form": 3, "to form": 4, "moves": ["Al goes 2.27 Å, from Al's site to Cu's site"], "saddle, eV": {"r²SCAN": 0.59, "PBEsol": 0.5, "RPBE": 0.47}}, {"hop": 2, "from form": 4, "to form": 6, "moves": ["Cu goes 2.34 Å, from Cu's site to Al's site"], "saddle, eV": {"r²SCAN": 0.85, "PBEsol": 0.86, "RPBE": 0.65}}, {"hop": 3, "from form": 3, "to form": 6, "moves": ["Cu goes 2.62 Å, from Cu's site to Al's site", "Al goes 2.41 Å, from Al's site to Cu's site"], "saddle, eV": {"r²SCAN": 1.78, "PBEsol": 1.74, "RPBE": 1.38}, "r²SCAN Vineyard prefactor from form 1, THz": 33.0}], "directions": {"along [-111]": {"the hops in one period of r²SCAN's route, each in some orientation and sense": [3, 2, 1], "limiting hop": {"r²SCAN": 3, "PBEsol": 3, "RPBE": 3}, "migration barrier, eV": {"r²SCAN": 1.78, "PBEsol": 1.74, "RPBE": 1.38, "spread": "0.40 eV, or 24% of their mean size"}, "each method's limiting saddle over the plain Cu vacancy on (211), eV": {"r²SCAN": 1.76, "PBEsol": 1.74, "RPBE": 1.38}, "activation energy, with its formation, eV": {"r²SCAN": 2.28, "PBEsol": 2.24, "RPBE": 1.87, "spread": "0.40 eV, or 19% of their mean size"}, "rates": {"r²SCAN unstable mode, i THz": 2.1, "r²SCAN Vineyard prefactor from form 1, in the fixed cell, THz": 33.0, "prefactor in a method with another limiting hop or lowest form, from r²SCAN's vibrations of those, as used, THz": {"PBEsol": 50.0, "RPBE": 50.0}, "log10 of the passages over one such saddle each way, per second, over the number of defects in the lowest form": {"100 °C": {"r²SCAN": -10.6, "PBEsol": -9.8, "RPBE": -5.0, "spread": 5.6}, "300 °C": {"r²SCAN": -2.2, "PBEsol": -1.6, "RPBE": 1.5, "spread": 3.7}, "400 °C": {"r²SCAN": 0.2, "PBEsol": 0.7, "RPBE": 3.3, "spread": 3.1}}}, "log10 of the defect's own diffusion coefficient at 300 °C, in cm²/s": {"r²SCAN": -17.2, "PBEsol": -16.6, "RPBE": -13.5}, "log10 of δD, in cm³/s": {"100 °C": {"r²SCAN": -39.4, "PBEsol": -38.8, "RPBE": -33.9, "spread": 5.5}, "300 °C": {"r²SCAN": -28.6, "PBEsol": -28.3, "RPBE": -25.1, "spread": 3.5}, "400 °C": {"r²SCAN": -25.7, "PBEsol": -25.4, "RPBE": -22.6, "spread": 3.1}}, "limiting saddle, in r²SCAN": {"moving atoms": [{"element": "Cu", "off the straight line": 1.82, "neighbours": {"Al": "1 at 2.35, 1 at 2.38, 1 at 2.54", "Cu": "1 at 2.51"}}, {"element": "Al", "off the straight line": 0.33, "neighbours": {"Cu": "1 at 2.35, 1 at 2.72", "Al": "1 at 2.65, 1 at 2.66, 1 at 2.69, 1 at 2.92, 1 at 2.94"}}], "structure": {"elements, in order": "Al20Cu12Al44Cu15", "positions": [[1.8424, 0.4244, 6.7126], [14.1107, -1.5122, 7.0334], [12.9296, -4.1057, 7.1379], [4.3648, 1.526, 7.4587], [10.4119, -3.6848, 9.0552], [6.7177, 0.4244, 6.7126], [7.9035, 6.0561, 7.0334], [6.7224, 3.4626, 7.1379], [9.2401, 1.526, 7.4587], [15.2872, -3.6848, 9.0552], [11.593, 0.4244, 6.7126], [4.3601, -1.5122, 7.0334], [11.5977, 3.4626, 7.1379], [14.1154, 1.526, 7.4587], [9.08, 3.8835, 9.0552], [16.4683, 0.4244, 6.7126], [9.2354, -1.5122, 7.0334], [8.0543, -4.1057, 7.1379], [10.572, -6.0423, 7.4587], [5.5366, -3.6848, 9.0552], [10.4919, -3.6737, 6.5], [11.6731, -1.9442, 7.6713], [12.8542, -0.2146, 8.8426], [15.3672, -3.6737, 6.5], [16.5484, -1.9442, 7.6713], [17.7295, -0.2146, 8.8426], [9.16, 3.8946, 6.5], [10.3412, 5.6241, 7.6713], [3.1036, -0.2146, 8.8426], [5.6166, -3.6737, 6.5], [6.7978, -1.9442, 7.6713], [7.9789, -0.2146, 8.8426], [12.934, -5.644, 9.3183], [10.4337, -0.6159, 9.4432], [12.9353, -2.597, 9.7536], [12.8413, -0.2902, 11.367], [10.4577, -2.1602, 11.5913], [14.0779, -4.7388, 11.5929], [11.6213, -6.6795, 12.2536], [11.8926, -4.3617, 13.7323], [2.8217, 1.2941, 13.8217], [11.6423, -1.1454, 13.8596], [14.5453, -3.4983, 13.98], [6.7291, 1.9313, 9.344], [15.2974, -0.6071, 9.4085], [6.7212, 4.9842, 9.7663], [17.6392, -0.2291, 11.3824], [15.2933, -2.2013, 11.4957], [7.9081, 2.925, 11.5851], [5.5502, 0.9209, 12.1922], [5.9959, 3.1815, 13.8317], [8.0104, 1.3226, 13.7825], [16.0526, -1.0089, 13.7336], [8.5894, 4.1399, 13.9752], [11.6256, 1.9319, 9.3605], [9.0928, 6.9684, 9.3991], [11.6027, 4.9824, 9.7485], [3.0031, -0.2067, 11.3675], [9.1261, 5.448, 11.529], [12.8364, 2.882, 11.6764], [10.4639, 0.8484, 12.1295], [10.9267, 2.9828, 13.7743], [12.916, 1.1544, 13.8005], [1.7726, -1.1567, 13.8445], [13.1761, 4.399, 14.1384], [16.4948, 1.9257, 9.3517], [5.5496, -0.6051, 9.4191], [8.0759, -2.5826, 9.735], [7.9014, -0.2097, 11.3481], [5.573, -2.1344, 11.56], [9.2525, -4.6832, 11.6569], [15.2114, 0.9653, 12.1583], [7.0374, -4.409, 13.7384], [9.0946, -6.3163, 13.8444], [6.7207, -1.0827, 13.8505], [9.5129, -3.3019, 14.1279], [4.3241, 1.5166, 9.9871], [11.6882, -4.3392, 11.1486], [12.9367, -2.5708, 12.3097], [9.198, 1.5208, 9.9893], [5.4769, 3.2328, 11.2383], [6.7395, 5.0752, 12.2893], [6.7473, 5.4192, 14.7732], [14.0623, 1.5127, 9.9875], [10.3901, 3.2285, 11.193], [11.5967, 5.0043, 12.2788], [4.2888, -0.7555, 13.5256], [10.5151, -6.0696, 10.0038], [6.8425, -4.3085, 11.13], [8.0163, -2.5419, 12.2569], [9.2079, -0.8247, 13.518]]}}}, "across [-111]": "The search found no route that advances without end."}, "for reference, copper's vacancy on (111), calculated alike": {"migration barrier, eV": {"r²SCAN": 0.74, "PBEsol": 0.75, "RPBE": 0.63}, "activation energy, with its formation, eV": {"r²SCAN": 1.61, "PBEsol": 1.68, "RPBE": 1.35}}, "doubts": ["Some of these results are doubtful; see the notes after them."], "notes_on_the_results": {"doubts": ["In r²SCAN the Al adatom on (211) forms for under 0.15 eV, so in equilibrium this face wouldn't stay as it was cut.", "In r²SCAN the Cu adatom on (211) forms for under 0.15 eV, so in equilibrium this face wouldn't stay as it was cut."]}, "run_times": ["r²SCAN relaxation of the crystal, and its stresses in each functional, in the DFT code (6 atoms): 61 s on 16 vCPUs (AMD EPYC).", "r²SCAN relaxation of the clean face in the DFT code (23 atoms): 17 s on 16 vCPUs (AMD EPYC).", "r²SCAN relaxation, 6 runs (91 to 92 atoms): 59 to 114 s each on 16 vCPUs (AMD EPYC, Intel Xeon, Intel Xeon 6975P-C).", "r²SCAN single point, with a search for lower electronic states, in the DFT code, 2 runs (91 to 92 atoms): 21 to 31 s each on one H100.", "PBEsol single point, with a search for lower electronic states, in the DFT code, 2 runs (91 to 92 atoms): 13 to 17 s each on one H100.", "RPBE single point, with a search for lower electronic states, in the DFT code, 3 runs (91 to 92 atoms): 13 to 21 s each on one H100.", "r²SCAN vibrations in the DFT code (92 atoms): 133 s on one H100.", "search for forms and paths on a learned potential, 2 runs (91 atoms): 931 to 1,263 s each on 16 vCPUs (AMD EPYC).", "r²SCAN single points on proposed structures in the DFT code, 2 runs (91 atoms): 156 to 292 s each on 16 vCPUs (AMD EPYC, Intel Xeon 6975P-C).", "r²SCAN climbing-image elastic band in the DFT code, 3 runs (91 atoms): 618 to 2,373 s each on 16 vCPUs (AMD EPYC 9755, Intel Xeon, Intel Xeon 6975P-C).", "r²SCAN relaxation, 2 runs (91 atoms): 14 s each on one H100.", "r²SCAN climbing-image elastic band in the DFT code, 2 runs (91 atoms): 31 to 41 s each on one H100.", "r²SCAN single point, with a search for lower electronic states, in the DFT code, 8 runs (91 atoms): 212 to 648 s each on 16 vCPUs (AMD EPYC, Intel Xeon, Intel Xeon 6975P-C, Intel Xeon Platinum 8259CL).", "PBEsol single point, with a search for lower electronic states, in the DFT code, 8 runs (91 atoms): 50 to 133 s each on 16 vCPUs (AMD EPYC, AMD EPYC 9R45, Intel Xeon, Intel Xeon 6975P-C).", "RPBE single point, with a search for lower electronic states, in the DFT code, 7 runs (91 atoms): 72 to 167 s each on 16 vCPUs (AMD EPYC, AMD EPYC 9755, Intel Xeon, Intel Xeon 6975P-C).", "r²SCAN vibrations, for some of the atoms, in the DFT code, 7 runs (91 atoms): 3,245 to 7,932 s each on 16 vCPUs (AMD EPYC, Intel Xeon, Intel Xeon 6975P-C).", "r²SCAN vibrations, for some of the atoms, in the DFT code (91 atoms): 125 s on one H100."]}